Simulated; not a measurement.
{"formula": "(NH4)2CuF4·2H2O", "space_group": "C2/c", "property": "relaxed structure and formation energy", "method": {"name": "r²SCAN+rVV10", "program": "dft", "known_error": "On molecular and organic crystals with hydrogen in our tests, none with a Hubbard U, it put 14 formation energies 0.1 eV per atom below their measured enthalpies, and made volumes 5% too small, on average. Its competing phases and elements may have used any of our builds. Put on one zero, their energies agreed within 0.13 meV per atom in nine of ten, but about one magnetic run in fifty ended in another state."}, "notes": ["The hull is built from a list of measured and predicted phases of these elements, in the same method. Most of those were relaxed by a learned potential and then loosely by DFT, which in a few left the potential's cell as it was.", "In our tests the cohesive energies of 22 transition metals missed by 0.4 eV per atom on average, and a compound carries its elements' errors in proportion.", "The formation energy leaves out zero-point energy, which matters with so much hydrogen, and in our tests those of compounds rich in N–H bonds lay 0.06 to 0.19 eV per atom below their measured enthalpies.", "The cohesive energy is relative to free atoms, and not to free molecules.", "A label such as H1 counts that element's sites, in the structure's order.", "Our list of phases has no other structure of this formula, so none was compared.", "r²SCAN binds monovalent Cu in oxides too weakly against divalent Cu and the metal, by about 0.1 eV for each Cu atom in our test against measurement. So it makes Cu₂O unstable against CuO and Cu, though the real one is stable.", "Its gap is called direct or indirect in the zone of the magnetic cell, which is twice as large as the crystal's primitive cell and folds its bands.", "Without a U, the gap in r²SCAN+rVV10 of a compound with moments on an open d shell can be several times too narrow.", "r²SCAN+rVV10 can choose the wrong magnetic order, or give one to a crystal that really has none."], "values": {"formation_energy_eV_per_atom": -1.134, "energy_above_hull_meV_per_atom": 3, "cohesive_energy_eV_per_atom": 3.56, "band_gap_eV": 1.65, "gap_is_direct": true, "least_direct_gap_eV": 1.65, "density_g_per_cm3": 2.19, "volume_Å3_per_atom": 7.64, "magnetic_order": "antiferromagnetic", "kind_of_order_is_decided_in_this_method": true, "net_moment_μB_per_formula_unit": 0.0, "dimensions_of_bonding": 0, "is_polar": false, "nearest_neighbours_Å": {"H–O": 0.99, "N–H": 1.03, "H–F": 1.56, "Cu–F": 1.91}, "neighbours": {"N": "4 H (2 at 1.03 and 2 at 1.04 Å)", "H1 and H3": "1 O at 0.99 to 1.00 Å, facing 1 F at 1.56 to 1.61 Å (O–H···F 168 to 175°)", "H2 and H5": "1 N at 1.04 Å, facing 1 F at 1.65 to 1.72 Å (N–H···F 162°)", "H4 and H6": "1 N at 1.03 Å, facing 1 F at 1.78 to 1.81 Å (N–H···F 155 to 160°)", "Cu": "4 F (1 at 1.91, 1 at 1.92 and 2 at 2.30 Å) and 2 O at 1.96 Å [CuF₄O₂ octahedron, uneven bonds]", "O": "2 H at 0.99 and 1.00 Å (106° apart) and 1 Cu at 1.96 Å", "F1": "2 H at 1.65 Å (bonded to other atoms) and 1 Cu at 1.91 Å", "F2": "2 H at 1.61 Å (bonded to other atoms) and 1 Cu at 1.92 Å", "F3": "1 H at 1.56 Å (bonded to another atom) and 1 Cu at 2.30 Å"}, "lowest_mixture_of_other_formulas": [{"formula": "NH4HF2", "space_group": "Pmna", "share_of_atoms": 0.61, "formation_energy_eV_per_atom": -1.183, "structure_is_from": "the Materials Project"}, {"formula": "H2O", "space_group": "R-3", "share_of_atoms": 0.171, "formation_energy_eV_per_atom": -1.067, "structure_is_from": "the Materials Project"}, {"formula": "CuF2·2H2O", "space_group": "C2/m", "share_of_atoms": 0.171, "formation_energy_eV_per_atom": -1.355, "structure_is_from": "the Materials Project"}, {"formula": "Cu", "share_of_atoms": 0.029}, {"formula": "N2", "space_group": "P4_2/mnm", "share_of_atoms": 0.019, "formation_energy_eV_per_atom": -0.047, "structure_is_from": "the Materials Project"}], "energy_above_that_mixture_meV_per_atom": 3}, "structure": {"cell": {"a": 10.567, "b": 8.957, "c": 7.098, "beta": 107.22}, "sites": [["N", "8f", 0.204, 0.0543, 0.0147], ["H", "8f", 0.026, 0.3719, 0.6042], ["H", "8f", 0.1134, 0.0138, 0.9273], ["H", "8f", 0.1368, 0.2515, 0.6078], ["H", "8f", 0.1909, 0.1345, 0.1117], ["H", "8f", 0.2505, 0.1037, 0.9211], ["H", "8f", 0.2577, 0.0336, 0.5922], ["Cu", "4e", 0, 0.2869, 0.25], ["O", "8f", 0.0437, 0.2808, 0.5379], ["F", "4e", 0, 0.0734, 0.25], ["F", "4e", 0, 0.5017, 0.25], ["F", "8f", 0.2202, 0.2943, 0.2668]], "relaxed_in": "r²SCAN+rVV10", "before_relaxation": {"source": "a measured one from the Crystallography Open Database", "space_group": "C2/c", "cell": {"a": 10.463, "b": 9.245, "c": 7.368, "beta": 108.61}, "sites": [["N", "8f", 0.1965, 0.054, 0.0111], ["H", "8f", 0.065, 0.353, 0.596], ["H", "8f", 0.115, 0.006, 0.917], ["H", "8f", 0.147, 0.25, 0.619], ["H", "8f", 0.175, 0.121, 0.08], ["H", "8f", 0.231, 0.095, 0.933], ["H", "8f", 0.25, 0.003, 0.588], ["Cu", "4e", 0, 0.3005, 0.25], ["O", "8f", 0.0578, 0.2955, 0.5336], ["F", "4e", 0, 0.0931, 0.25], ["F", "4e", 0, 0.508, 0.25], ["F", "8f", 0.2163, 0.3047, 0.2513]]}}, "measured": ["The calculation began from the structure of COD 1535629 (Troyanov et al., Zhurnal Neorganicheskoi Khimii 35, 3097, 1990)."], "notes_on_the_results": {"notes": ["DFT reaches this structure both by itself and after a learned potential has taken the relaxation's first steps. No distortion of lower symmetry was looked for, except any that an order of spins or orbitals brings, so the crystal may be unstable against one.", "The strongest bonds, judged by their lengths, form separate CuO₂H₄F₄ and NH₄ groups, and the shortest contact between those is H–F at 1.56 Å. That joins two of one kind of part, and not parts of different kinds. Between atoms other than H it is O–F at 2.56 Å.", "The formation energy is relative to N₂ molecules, H₂ molecules, fcc Cu, O₂ molecules and F₂ molecules.", "The relaxed crystal is itself among the listed phases, one from the Materials Project, and the Materials Project or the COD lists a sample in its space group."]}, "run_times": {"relaxation_and_ground_state": ["The learned potential PET-MAD, first guess at the structure, which DFT may not use (42 atoms): 26 s on 4 vCPUs (Intel Xeon).", "r²SCAN+rVV10 single point, 16 runs (spin-polarised): from 6 s (42 atoms, 18 k-points, light settings) to 15 s (84 atoms, 18 k-points, light settings) on 16 vCPUs, summing to 2.8 min.", "r²SCAN+rVV10 single point (42 atoms, 18 k-points, light settings): 13 s on 4 vCPUs (Intel Xeon).", "r²SCAN+rVV10 relaxation, 5 runs (spin-polarised): from 20 s (42 atoms, 18 k-points, 10 steps) to 50 s (84 atoms, 72 k-points, 2 steps) on 16 vCPUs (Intel Xeon), summing to 2.4 min.", "r²SCAN+rVV10 single point with band energies, 2 runs (84 atoms, 72 k-points, spin-polarised): 1.7 min (bands at 50 k-points) and 2.0 min (bands at 69 k-points) on 16 vCPUs (Intel Xeon).", "Together these used 2.4 vCPU-hours."]}}